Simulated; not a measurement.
{"formula": "Ca4BiSbS", "space_group": "I4mm", "property": "Seebeck coefficient against doping and temperature", "of": {"carriers": "electrons"}, "method": {"name": "Boltzmann equation at a constant relaxation time, on HSE06's bands with spin–orbit coupling", "program": "The DFT code and BoltzTraP2 26.3.1", "known_error": "In our tests on 16 doped crystals with gaps under 1 eV in r²SCAN, it missed 66 measured coefficients by 20 μV/K in the median, and nine in ten by under 70. Our tests had bands that were fitted to HSE06's levels at fewer k-points. Our checks add no k-points between the lines that a note describes, so a value can occasionally be off by several times what they show, above all where many bands cross near an edge, as in a supercell."}, "notes": ["Each mass is that of one parabolic band with as many electrons and the same conductivity or Seebeck coefficient.", "The values without an axis are for grains of all orientations side by side.", "While one sign of carrier conducts, the coefficient depends on how the relaxation time changes with energy, and not on its length. The second set of values has scattering in proportion to the density of states, which in doped crystals missed measurements by more, nearly always falling short, and sometimes had the wrong sign.", "Doping only moves the Fermi level in the static crystal's bands, which is crude at 10²¹ per cm³. Phonon drag and polarons are left out, and whether the crystal can be so doped or so heated isn't calculated.", "The remaining notes are on the crystal's structure and ground state.", "Without spin–orbit coupling, the gap in r²SCAN+rVV10 of a compound of Pb, Bi or Po can be far wider than the real one, as it is in PbTe and Bi₂Te₃.", "With spin–orbit coupling a gap in r²SCAN+rVV10 is usually too narrow, so it needn't be nearer the real one than the gap without."], "values": {"net_doping_per_cm3": [1e+18, 1e+19, 1e+20, 1e+21], "seebeck_coefficient_microvolt_per_K": {"300 K": [-379, -196, -84, -42], "600 K": [-507, -315, -160, -74], "900 K": [-589, -400, -225, -101]}, "seebeck_coefficient_with_scattering_by_density_of_states_microvolt_per_K": {"300 K": [-314, -133, -26, -23], "600 K": [-413, -221, -65, -25], "900 K": [-474, -286, -112, -28]}, "seebeck_coefficient_by_axis_microvolt_per_K": {"a": {"300 K": [-377, -194, -84, -44], "600 K": [-507, -315, -164, -77], "900 K": [-595, -404, -230, -103]}, "c": {"300 K": [-393, -209, -87, -7], "600 K": [-504, -310, -137, -27], "900 K": [-547, -368, -183, -69]}}, "conductivity_over_relaxation_time_1e18_per_ohm_m_s": {"300 K": [0.077, 0.74, 6.4, 42], "600 K": [0.067, 0.66, 5.9, 40], "900 K": [0.057, 0.56, 5.2, 38]}, "conductivity_over_relaxation_time_by_axis_1e18_per_ohm_m_s": {"a": {"300 K": [0.1, 0.97, 8.2, 59], "600 K": [0.087, 0.85, 7.7, 57], "900 K": [0.075, 0.74, 6.9, 53]}, "c": {"300 K": [0.029, 0.28, 2.9, 7.3], "600 K": [0.027, 0.26, 2.4, 7.4], "900 K": [0.021, 0.21, 1.8, 7.5]}}, "undoped_seebeck_coefficient_microvolt_per_K": {"600 K": 15, "900 K": 3}, "undoped_seebeck_coefficient_with_scattering_by_density_of_states_microvolt_per_K": {"600 K": 210, "900 K": 158}, "undoped_seebeck_coefficient_by_axis_microvolt_per_K": {"a": {"600 K": -227, "900 K": -146}, "c": {"600 K": 584, "900 K": 412}}, "undoped_conductivity_over_relaxation_time_1e18_per_ohm_m_s": {"600 K": 0.00012, "900 K": 0.0069}, "undoped_conductivity_over_relaxation_time_by_axis_1e18_per_ohm_m_s": {"a": {"600 K": 0.00013, "900 K": 0.0076}, "c": {"600 K": 0.00011, "900 K": 0.0055}}, "undoped_carriers_of_each_sign_per_cm3": {"600 K": 880000000000000.0, "900 K": 5.8e+16}, "fermi_level_above_the_conduction_band_bottom_eV": {"300 K": [-0.05, 0.02, 0.15, 0.39], "600 K": [-0.16, -0.04, 0.12, 0.38], "900 K": [-0.31, -0.13, 0.07, 0.36]}, "conductivity_mass_in_electron_masses": {"300 K": [0.36, 0.38, 0.44, 0.68], "600 K": [0.42, 0.43, 0.48, 0.7], "900 K": [0.49, 0.5, 0.54, 0.75]}, "seebeck_mass_in_electron_masses": {"300 K": [0.41, 0.43, 0.64, 1.4], "600 K": [0.55, 0.57, 0.72, 1.3], "900 K": [0.73, 0.75, 0.85, 1.2]}, "highest_power_factor_over_relaxation_time_1e10_W_per_m_K2_s": {"300 K": 7.9, "600 K": 23, "900 K": 40}, "doping_at_that_power_factor_per_cm3": {"300 K": 8e+20, "600 K": 7e+20, "900 K": 7e+20}, "seebeck_coefficient_at_that_power_factor_microvolt_per_K": {"300 K": -48, "600 K": -85, "900 K": -120}, "with_a_coefficient_of_at_least_100_microvolt_per_K": {"highest_power_factor_over_relaxation_time_1e10_W_per_m_K2_s": {"300 K": 4.0, "600 K": 22}, "doping_at_that_power_factor_per_cm3": {"300 K": 6e+19, "600 K": 4e+20}, "seebeck_coefficient_at_that_power_factor_microvolt_per_K": {"300 K": -101, "600 K": -101}}, "gap_of_these_bands_eV": 1.03}, "structure": {"cell": {"a": 5.139, "c": 16.438}, "sites": [["Ca", "2a", 0, 0, 0], ["Ca", "2a", 0, 0, 0.3494], ["Ca", "4b", 0, 0.5, 0.1721], ["Bi", "2a", 0, 0, 0.8096], ["Sb", "2a", 0, 0, 0.539], ["S", "2a", 0, 0, 0.1741]], "relaxed_in": "r²SCAN+rVV10", "starting_structure": "a calculated one from the Open Quantum Materials Database"}, "ground_state": {"method": "r²SCAN+rVV10", "program": "dft", "energy_above_hull_meV_per_atom": 81, "magnetic_order": "none"}, "notes_on_the_results": {"notes": ["HSE06's levels were calculated at every k-point. A rough fit to them, from r²SCAN's bands, served only to choose the first of those k-points.", "The bands have a gap of 1.03 eV, against a gap of 0.82 eV in r²SCAN with spin–orbit coupling.", "Within 0.3 eV of their bottom, the conduction bands have minima at the zone-boundary point k = (0, 0, 1) (one valley), at Γ (one valley, 0.15 eV higher) and at the zone-boundary point k = (0, 0, 1) (one valley, 0.15 eV higher). Here k is in the reciprocal axes of the conventional cell. Valleys with a barrier of under 15 meV between them count as one. Where two bands cross, the interpolation can make the crossing look like a valley.", "The sums count the calculated bands' states within 1.2 eV of the band edges, with BoltzTraP2's limit on the Fermi function's argument (fd._FD_XMAX) set to 60. For the second set, our script finds the mean squared velocity at each energy in bins of 0.005 meV, on up to eight randomly shifted k-meshes.", "BoltzTraP2 interpolated the bands from 247 k-points that symmetry leaves distinct, and misses further points near the edges by about 1 meV. The crystal's lattice planes lie up to 8.2 Å apart, so each k-point near a band edge was put on a line of 16 across the zone, at right angles to those planes. As a check, the sums were repeated with lines of half as many, and with a Fourier series that is smoother from one line to the next, each time with other random shifts. That changes the given tables of Seebeck coefficients and conductivities by 5% or less, with a coefficient's size taken as at least 86 μV/K and at most 500.", "The undoped values hang on the gap, and the coefficient above all on the assumption that electrons and holes have the same relaxation time. At 600 and 900 K they hold only for a perfect crystal, since a real one's defects can outnumber so few carriers. At 300 K so few carriers cross the gap that they aren't given.", "The highest power factor is sought among the dopings of 10¹⁷ to 10²¹ per cm³ that give the coefficient the carriers' own sign, and leave the Fermi level within 0.5 eV of the gap. At 300 and 600 K its coefficient is under 100 μV/K in size, so the carriers' own conduction of heat would leave a poor thermoelectric."]}, "run_times": {"this_property": ["r²SCAN single point, 2 runs (7 atoms): 6 s (75 k-points) and 13 s (200 k-points) on 4 vCPUs (AMD EPYC).", "r²SCAN single point with band energies, 2 runs (7 atoms, 75 k-points): 7 s (bands at 12 k-points) and 19 s (bands at 49 k-points) on 4 vCPUs (AMD EPYC).", "r²SCAN+SOC single point with band energies, 5 runs (7 atoms, 75 k-points): from 16 s (bands at 22 k-points) to 21 s (bands at 27 k-points) on 16 vCPUs (Intel Xeon), summing to 95 s.", "r²SCAN+SOC single point with band energies, 3 runs (7 atoms, 75 k-points): from 32 s (bands at 3 k-points) to 62 s (bands at 12 k-points) on 4 vCPUs (Intel Xeon), summing to 2.4 min.", "Gaussian-process model of a hybrid's correction to the bands, 5 runs: 2 to 4 s each on 4 vCPUs (Intel Xeon), summing to 14 s.", "HSE06+SOC single point with band energies, 4 runs (7 atoms, 32 k-points, light settings): from 60 s (bands at 14 k-points) to 3.9 min (bands at 18 k-points) on 16 vCPUs, summing to 10 min.", "HSE06+SOC single point with band energies, 3 runs (7 atoms, 32 k-points, light settings): from 2.6 min (bands at 9 k-points) to 23 min (bands at 135 k-points) on 16 vCPUs (Intel Xeon), summing to 47 min.", "BoltzTraP2, band interpolation and Boltzmann transport, 3 runs (7 atoms, 20 bands): from 27 s to 42 s (both of those: 247 irreducible k-points) on 4 vCPUs (AMD EPYC), summing to 1.7 min.", "BoltzTraP2, band interpolation and search for valleys (7 atoms, 20 bands, 109 irreducible k-points): 10 s on 4 vCPUs (AMD EPYC).", "Together these used 16 vCPU-hours."]}}